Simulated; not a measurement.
{"formula": "LaYNiRh", "space_group": "Amm2", "property": "relaxed structure and formation energy", "method": {"name": "r²SCAN", "program": "dft", "known_error": "On alloys and other crystals with few anions or none in our tests, it missed measured formation enthalpies by 0.05 eV per atom and volumes by 1.5% on average. Its competing phases and elements may have used any of our builds. Put on one zero, their energies agreed within 0.13 meV per atom in nine of ten, but about one magnetic run in fifty ended in another state."}, "notes": ["A learned potential took the relaxation's first steps, and DFT finished it. No distortion of lower symmetry was looked for, except any that an order of spins or orbitals brings, so the crystal may be unstable against one.", "The hull is built from a list of measured and predicted phases of these elements, in the same method. Most of those were relaxed by a learned potential and then loosely by DFT, which in a few left the potential's cell as it was.", "In our tests the cohesive energies of 22 transition metals missed by 0.4 eV per atom on average, and a compound carries its elements' errors in proportion.", "The states at the Fermi level are averaged over about 0.1 eV.", "Our list of phases has no other structure of this formula, so none was compared."], "values": {"formation_energy_eV_per_atom": -0.553, "energy_above_hull_meV_per_atom": 41, "cohesive_energy_eV_per_atom": 5.09, "band_gap_eV": 0.0, "states_at_fermi_level_per_eV_per_atom": 0.58, "unenhanced_sommerfeld_coefficient_mJ_per_K2_per_mol_of_atoms": 1.38, "density_g_per_cm3": 7.4, "volume_Å3_per_atom": 21.84, "magnetic_order": "none", "dimensions_of_bonding": 3, "is_polar": true, "nearest_neighbours_Å": {"Ni–Rh": 2.71, "Y–Rh": 2.91, "La–Ni": 2.94}, "neighbours": {"La": "4 Ni at 2.94 Å, 3 Rh (1 at 2.95 and 2 at 3.11 Å), 6 Y (2 at 3.66 and 4 at 3.72 Å) and 2 La at 3.88 Å", "Y": "4 Rh at 2.91 Å, 3 Ni (2 at 2.99 and 1 at 3.11 Å) and 6 La (2 at 3.66 and 4 at 3.72 Å)", "Ni": "2 Rh at 2.71 Å, 4 La at 2.94 Å and 3 Y (2 at 2.99 and 1 at 3.11 Å)", "Rh": "2 Ni at 2.71 Å, 4 Y at 2.91 Å and 3 La (1 at 2.95 and 2 at 3.11 Å)"}, "shortest_distances_of_other_pairs_Å": {"Y–Y": 3.88, "Ni–Ni": 3.88, "Rh–Rh": 3.88}, "lowest_mixture_of_other_formulas": [{"formula": "La4Rh3", "space_group": "I-43d", "share_of_atoms": 0.438, "formation_energy_eV_per_atom": -0.736, "structure_is_from": "the Materials Project"}, {"formula": "YNi", "space_group": "Pnma", "share_of_atoms": 0.265, "formation_energy_eV_per_atom": -0.374, "structure_is_from": "the Materials Project"}, {"formula": "Y15Ni32", "space_group": "F-43m", "share_of_atoms": 0.173, "formation_energy_eV_per_atom": -0.371, "structure_is_from": "the Materials Project"}, {"formula": "YRh", "space_group": "Pm-3m", "share_of_atoms": 0.125, "formation_energy_eV_per_atom": -0.874, "structure_is_from": "the Materials Project"}], "energy_above_that_mixture_meV_per_atom": 41}, "structure": {"cell": {"a": 4.186, "b": 3.876, "c": 10.769}, "sites": [["La", "2a", 0, 0, 0], ["Y", "2b", 0.5, 0, 0.2783], ["Ni", "2b", 0.5, 0, 0.5667], ["Rh", "2a", 0, 0, 0.7264]], "relaxed_in": "r²SCAN", "before_relaxation": {"source": "a calculated one from the Alexandria database", "space_group": "Amm2", "cell": {"a": 4.19, "b": 3.919, "c": 10.823}, "sites": [["La", "2a", 0, 0, 0], ["Y", "2b", 0.5, 0, 0.2789], ["Ni", "2b", 0.5, 0, 0.5646], ["Rh", "2a", 0, 0, 0.7262]]}}, "notes_on_the_results": {"notes": ["The formation energy is relative to double hcp La, hcp Y (ferromagnetic in r²SCAN, unlike the real metal; the moments lower that metal by about 40 meV per Y atom), ferromagnetic fcc Ni and fcc Rh.", "No lower state came from starting with parallel spins."]}, "run_times": {"relaxation_and_ground_state": ["The learned potential PET-OMat, first guess at the structure, which DFT may not use (4 atoms): 8 s on 4 vCPUs (Intel Xeon).", "r²SCAN single point, 4 runs (4 atoms): from 8 s (120 k-points, spin-polarised) to 15 s (420 k-points, spin-polarised, light settings) on 4 vCPUs (AMD EPYC), summing to 46 s.", "r²SCAN relaxation (4 atoms, 480 k-points, 7 steps): 23 s on 4 vCPUs (AMD EPYC).", "r²SCAN relaxation (4 atoms, 2,352 k-points, 6 steps): 28 s on 16 vCPUs (AMD EPYC).", "r²SCAN single point with band energies (4 atoms, 480 k-points, bands at 418 k-points): 28 s on 4 vCPUs (AMD EPYC).", "Together these used 14 vCPU-minutes."]}}